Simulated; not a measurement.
{"formula": "HfO2", "space_group": "P4_2/nmc", "property": "relaxed structure and formation energy", "method": {"name": "r²SCAN", "program": "dft", "known_error": "On oxides and halides in our tests, it missed measured formation enthalpies by 0.07 eV per atom and volumes by 1% on average. Its competing phases and elements may have used one too. Put on one zero, their energies agreed within 0.13 meV per atom in nine of ten, but about one magnetic run in fifty ended in another state."}, "notes": ["A learned potential took the relaxation's first steps, and DFT finished it. No distortion of lower symmetry was looked for, except any that an order of spins or orbitals brings, so the crystal may be unstable against one.", "The values with spin–orbit coupling rest on a further run, with no atom moved. All the others leave it out.", "The hull is built from a list of measured and predicted phases of these elements, in the same method. Most of those were relaxed by a learned potential and then loosely by DFT, which in a few left the potential's cell as it was.", "In our tests the cohesive energies of 22 transition metals missed by 0.4 eV per atom on average, and a compound carries its elements' errors in proportion.", "The formation energy is relative to hcp Hf and O₂ molecules.", "The gap in r²SCAN is typically 20 to 30% too narrow, by our tests."], "caution": "Some of these results are doubtful; see the notes after them.", "structure": {"origin_choice": 2, "cell": {"a": 3.577, "c": 5.203}, "sites": [["Hf", "2a", 0.75, 0.25, 0.75], ["O", "4d", 0.25, 0.25, 0.0539]], "relaxed_in": "r²SCAN", "before_relaxation": {"source": "a calculated one from the Materials Project", "space_group": "P4_2/nmc", "origin_choice": 2, "cell": {"a": 3.558, "c": 5.172}, "sites": [["Hf", "2a", 0.75, 0.25, 0.75], ["O", "4d", 0.25, 0.25, 0.0528]]}}, "values": {"formation_energy_eV_per_atom": -3.754, "energy_above_hull_meV_per_atom": 48, "cohesive_energy_eV_per_atom": 7.77, "band_gap_eV": 5.27, "gap_is_direct": false, "least_direct_gap_eV": 5.34, "density_g_per_cm3": 10.5, "volume_Å3_per_atom": 11.09, "magnetic_order": "none", "formation_energy_with_spin_orbit_eV_per_atom": -3.748, "band_gap_with_spin_orbit_eV": 5.27, "least_direct_gap_with_spin_orbit_eV": 5.33, "dimensions_of_bonding": 3, "is_polar": false, "nearest_neighbours_Å": {"Hf–O": 2.06}, "neighbours": {"Hf": "8 O (4 at 2.06 and 4 at 2.39 Å) [distorted HfO₈ cube]", "O": "4 Hf (2 at 2.06 and 2 at 2.39 Å, the nearest two 121° apart)"}, "shortest_distances_of_other_pairs_Å": {"Hf–Hf": 3.58}, "lowest_mixture_of_other_formulas": [{"formula": "Hf7O13", "space_group": "P-1", "share_of_atoms": 0.952, "formation_energy_eV_per_atom": -3.582, "structure_is_by_analogy": true}, {"formula": "O2", "space_group": "C2/m", "share_of_atoms": 0.048, "formation_energy_eV_per_atom": -0.028, "structure_is_from": "the Materials Project"}], "energy_above_that_mixture_meV_per_atom": -341}, "measured": ["Measured on HfO2 (monoclinic, P21/c): band gap 5.7 eV.", "Measured on HfO2 (phase not stated): band gap 5.68 eV.", "Measured on HfO2 (monoclinic, P21/c): cohesive energy 7.81 eV per atom (atomization enthalpy at 298 K, thermochemical cycle).", "Measured on HfO2 (phase not stated): density 10.108 g/cm³ (X-ray diffraction).", "Measured on HfO2 (phase not stated): density 10.2 g/cm³.", "Measured on HfO2 (phase not stated): density 10 g/cm³.", "Measured on HfO2 (phase not stated): formation enthalpy -1120 kJ/mol (298 K).", "Measured on HfO2 (monoclinic, P21/c): formation enthalpy -1144.7 kJ/mol (298 K).", "Measured on HfO2 (phase not stated): formation enthalpy -271.1 kcal/mol (298 K).", "Measured on HfO2 (monoclinic, P21/c): smallest direct gap 5.61 eV (powder, 300 K, diffuse reflectance).", "Measured on HfO2 (P21/c): volume 11.53 Å³/atom (diffraction)."], "notes_on_the_results": {"notes": ["Through its 8 O, Hf shares edges with 12 Hf.", "The crystal lies 48 meV per atom above another structure of this formula, a measured one (COD 1528988) in space group P2_1/c. That structure has a formation energy of −3.802 eV per atom and 11.6 Å³ per atom, and is listed with 12 atoms in its primitive cell. On its own mesh of k-points, that structure's gap is 4.6 eV in r²SCAN.", "No moments survive from a start with parallel spins.", "The band gap is indirect, from Z to Γ. The least direct gap lies at Γ."]}, "run_times": {"relaxation_and_ground_state": ["r²SCAN single point, 3 runs (6 atoms): from 3 s (96 k-points) to 10 s (576 k-points) on 4 vCPUs (Intel Xeon), summing to 17 s.", "r²SCAN relaxation (6 atoms, 150 k-points, 5 steps): 5 s on 4 vCPUs (AMD EPYC 9R45).", "r²SCAN single point with band energies, 2 runs (6 atoms, 150 k-points): 3 s (bands at 16 k-points) and 6 s (bands at 90 k-points) on 4 vCPUs.", "r²SCAN+SOC single point with band energies (6 atoms, 96 k-points, bands at 11 k-points): 5 s on 4 vCPUs (AMD EPYC 9R45).", "Together these used 2.4 vCPU-minutes."]}}